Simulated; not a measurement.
{"formula": "Y2SiO5", "space_group": "P2_1/c", "property": "spin–orbit splittings at the band edges", "method": {"name": "r²SCAN with spin–orbit coupling", "program": "dft", "known_error": "In our tests on 11 semiconductors with no atom heavier than tellurium, r²SCAN's split-off energies were typically 5% under the measured ones (in Carrier and Wei, arXiv:cond-mat/0403409), while its gaps are usually too narrow, and its spin splittings have had only one test against measurement (Sakano et al., arXiv:1205.3005)."}, "notes": ["The bands, and so the gap, were made self-consistent with spin–orbit coupling, with no atom moved.", "The crystal has an inversion, which with time reversal keeps every level twofold, so no band's spins are split.", "Coordinates of k are in the reciprocal axes of the conventional cell.", "The remaining notes are on the crystal's structure and ground state.", "The gap in r²SCAN is typically 20 to 30% too narrow, by our tests."], "caution": "The crystal's structure or ground state is in some doubt; see the notes after the results.", "structure": {"cell": {"a": 9.051, "b": 6.872, "c": 6.689, "beta": 106.13}, "sites": [["Y", "4e", 0.0268, 0.1253, 0.2325], ["Y", "4e", 0.3763, 0.1394, 0.0621], ["Si", "4e", 0.2995, 0.5884, 0.0277], ["O", "4e", 0.1153, 0.6352, 0.9922], ["O", "4e", 0.1139, 0.119, 0.94], ["O", "4e", 0.292, 0.0713, 0.3404], ["O", "4e", 0.3747, 0.0487, 0.728], ["O", "4e", 0.3961, 0.7188, 0.5216]], "relaxed_in": "r²SCAN", "starting_structure": "a calculated one from the Open Quantum Materials Database"}, "values": {"r²SCAN_gap_without_the_coupling_eV": 5.41, "r²SCAN_gap_with_the_coupling_eV": 5.41, "valence_top_at": "near k = (0, 0.46, 0)", "conduction_bottom_at": "Γ", "valence_spin_splitting_meV": 0, "valence_spin_splitting_coefficient_α_eV_Å": 0, "conduction_spin_splitting_meV": 0, "conduction_spin_splitting_coefficient_α_eV_Å": 0}, "measured": ["Measured on Y2SiO5 (C2/c): optical gap 6.69 eV (8 K)."], "ground_state": {"method": "r²SCAN", "program": "dft", "energy_above_hull_meV_per_atom": 12, "magnetic_order": "none"}, "notes_on_the_results": {"notes": ["Without the coupling, neither edge is a threefold level that lies clear of the other bands, so no split-off energy is given.", "The remaining notes are on the crystal's structure and ground state.", "The crystal lies 12 meV per atom above another structure of this formula, a measured one (COD 1542007) in space group C2/c."]}, "run_times": {"this_property": ["r²SCAN+SOC single point with band energies (32 atoms, 24 k-points, with a search for the band edges over many further k-points): 22 s on 16 vCPUs (AMD EPYC)."]}}